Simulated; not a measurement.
{"formula": "Ag2MoO4", "space_group": "Cm", "property": "band gap", "method": {"name": "HSE06, without phonons or spin–orbit coupling, but for the values that name the coupling", "program": "dft", "known_error": "In our tests on 25 oxides of early transition metals to which it gave 2 to 4 eV, HSE06 missed the measured gap, mostly an edge of absorption, by 0.4 eV on average, and was usually too wide."}, "notes": ["HSE06's band edges were sought on its k-mesh, at points where the ground state's bands lie at or near their edges, and where its own levels pointed to a narrower gap. So a place that symmetry doesn't fix is usually taken from those bands, and is only rough.", "Coordinates of k are in the reciprocal axes of the conventional cell."], "values": {"band_gap_eV": 3.06, "gap_type": "indirect", "valence_top_at": "near k = (0.77, 0, −0.35)", "conduction_bottom_at": "Γ", "least_direct_gap_eV": 3.44, "least_direct_gap_at": "Γ", "band_gap_with_spin_orbit_eV": 3.01}, "measured": ["Measured on Ag2MoO4 (Fd-3m): optical gap 3.38 eV (the highest of five samples, the lowest being 3.30 eV, at an unstated temperature, by diffuse reflectance, on a powder)."], "structure": {"cell": {"a": 5.612, "b": 9.309, "c": 3.966, "beta": 105.6}, "sites": [["Ag", "4b", 0, 0.1857, 0], ["Mo", "2a", 0.4608, 0, 0.4516], ["O", "2a", 0.1295, 0, 0.3884], ["O", "2a", 0.4673, 0, 0.0074], ["O", "4b", 0.1163, 0.3314, 0.5834]], "relaxed_in": "r²SCAN", "starting_structure": "a calculated one from the Alexandria database"}, "ground_state": {"method": "r²SCAN", "program": "dft", "energy_above_hull_meV_per_atom": 52, "band_gap_eV": 1.97, "magnetic_order": "none"}, "notes_on_the_results": {"notes": ["The gap with spin–orbit coupling is HSE06's, less the 0.05 eV that the coupling takes from the gap in r²SCAN on this structure.", "The remaining notes are on the crystal's structure and ground state.", "The crystal lies 52 meV per atom above another structure of this formula, a measured one (COD 7222296) in space group Fd-3m."]}, "run_times": {"this_property": ["HSE06 single point with band energies (7 atoms, 96 k-points, bands at 1 k-point): 11 s on 16 vCPUs (AMD EPYC).", "r²SCAN+SOC single point with band energies (7 atoms, 96 k-points, with a search for the band edges over many further k-points): 14 s on 16 vCPUs (AMD EPYC).", "Together these used 6.7 vCPU-minutes.", "Of these, the runs added for a study of the band edges with spin–orbit coupling (methods run: r²SCAN+SOC) used 3.7 vCPU-minutes.", "A calculation may also rest on runs that weren't added for it."]}}